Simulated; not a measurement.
{"formula": "NiGa2SnO6", "space_group": "R3", "property": "altermagnetism and spin splitting", "method": {"name": "r²SCAN+U (U = 2.4 eV on Ni)", "program": "dft", "known_error": "Its classing of a given order agreed with a second analysis for all 137 antiferromagnets in our tests, so it is as sure as the calculated order and structure."}, "notes": ["The values leave out spin–orbit coupling.", "The remaining notes are on the crystal's structure and ground state.", "In our tests on oxides of divalent Mn or Ni, the gap in r²SCAN with a U was mostly too narrow, by up to 1.8 eV.", "r²SCAN+U can choose the wrong magnetic order, or give one to a crystal that really has none."], "values": {"is_altermagnet": false, "largest_spin_moment_within_a_sphere_μB": 1.71}, "structure": {"cell": {"a": 5.116, "c": 13.731}, "sites": [["Ni", "3a", 0, 0, 0], ["Ga", "3a", 0, 0, 0.2107], ["Ga", "3a", 0, 0, 0.7065], ["Sn", "3a", 0, 0, 0.4978], ["O", "9b", 0.0384, 0.3548, 0.7702], ["O", "9b", 0.0421, 0.6845, 0.2697]], "relaxed_in": "r²SCAN+U (U = 2.4 eV on Ni)", "starting_structure": "a calculated one from the Alexandria database"}, "ground_state": {"method": "r²SCAN+U", "program": "dft", "energy_above_hull_meV_per_atom": 76, "magnetic_order": "antiferromagnetic"}, "notes_on_the_results": {"notes": ["In the calculated order, spins are parallel out to 5.12 Å, and opposed in all of the Ni–Ni pairs at 5.45 Å and in all at 7.47 Å. The real crystal's pattern can be another.", "It isn't an altermagnet, since a translation takes one spin's atoms to the other's, which makes the two spins' bands the same at every k-point. None of the orders that were searched is one."]}}